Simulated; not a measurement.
{"formula": "CeH2I3", "space_group": "P-1", "property": "refractive index and optical absorption", "method": {"name": "r²SCAN+rVV10 by independent particles, moved to HSE06's gap, without excitons, local fields, phonons or spin–orbit coupling", "program": "dft", "known_error": "We have no test on magnets, and in our tests on 54 other crystals with direct gaps over 1.2 eV, it missed the refractive index measured below the gap by 3% on average."}, "notes": ["Spin–orbit coupling, which is left out, splits a partly filled f shell, and may change the gap and this spectrum markedly.", "The onsets share the error of HSE06's gap. We have no test on such magnets, and in our tests on 44 magnetic insulators of 3d metals HSE06 missed the measured gap by 0.7 eV on average.", "Coordinates of k are in the reciprocal axes of the conventional cell.", "The remaining notes are on the crystal's structure and ground state.", "r²SCAN leaves the 4f electron of trivalent Ce at the Fermi level, which can make an insulator a metal. A partly filled 4f shell has several states in r²SCAN, and a calculation can end in one that is up to 0.1 eV per atom above the lowest.", "r²SCAN+rVV10 can choose the wrong magnetic order, or give one to a crystal that really has none."], "caution": "Some of these results are doubtful; see the notes after them.", "values": {"refractive_index_at_long_wavelengths": 1.84, "electronic_permittivity": 3.37, "refractive_index_at_589_nm": 1.89, "refractive_index_at_589_nm_by_polarisation": {"at 47° from c": 1.84, "at 37° from a": 1.84, "at 4° from b": 1.97}, "birefringence_at_long_wavelengths": 0.11, "birefringence_at_589_nm": 0.133, "abbe_number": 20, "onset_of_direct_absorption_at_1_per_μm_eV": 2.87, "onset_above_band_gap_eV": 0.09, "onset_of_direct_absorption_at_10_per_μm_eV": 4.73, "direct_absorption_at_589_nm_per_μm": 0, "efficiency_of_an_ideal_solar_cell_0.5_μm_thick_by_direct_absorption_percent": 3.7}, "structure": {"cell": {"a": 7.413, "b": 8.093, "c": 7.836, "alpha": 110.22, "beta": 92.29, "gamma": 95.34}, "sites": [["Ce", "1a", 0, 0, 0], ["Ce", "1c", 0, 0.5, 0], ["H", "2i", 0.429, 0.3256, 0.4842], ["H", "2i", 0.4305, 0.304, 0.5693], ["I", "2i", 0.1554, 0.6718, 0.7231], ["I", "2i", 0.1804, 0.8633, 0.2913], ["I", "2i", 0.3291, 0.28, 0.0079]], "relaxed_in": "r²SCAN+rVV10", "starting_structure": "a calculated one from the Alexandria database"}, "ground_state": {"method": "r²SCAN+rVV10", "program": "dft", "energy_above_hull_meV_per_atom": 75, "magnetic_order": "ferromagnetic", "kind_of_order_is_decided_in_this_method": false}, "notes_on_the_results": {"notes": ["Every transition is moved up by 1.81 eV, which makes the least direct gap 2.78 eV, as in HSE06. That is also its band gap.", "The transition across r²SCAN+rVV10's least direct gap, at the zone-boundary point k = (0, 0, 0.5), is forbidden or nearly so: its Kane energy 2|p|²/m is under 0.01 eV. The first transition at that point whose mean Kane energy is 1 eV or more lies 2.25 eV higher.", "Some polarisation reaches 1 per μm at 2.79 eV, but from 3.66 to 4.03 eV none does, and only at 4.12 eV do they all. The first polarisation lies along b and the last at 14° from b, 12° apart. In between, the strongest absorption falls back to 0.48 per μm, at 3.94 eV.", "Up to 10 eV, the mean ε₂, smoothed by 0.1 eV, has peaks of 3.6 at 6.3 eV and 5.6 at 8.1 eV.", "Sunlight (AM1.5G) offers 3.3 mA/cm² above the band gap of 2.78 eV, of which a film 500 nm thick on a mirror, with no reflection at its front, absorbs 1.6. With only the radiative loss of a perfect absorber with that gap, a film's efficiency would be 3.7%. That is as uncertain as the absorption near the edge.", "The shift exceeds the gap that it corrects, so the strength of the absorption near the edge is uncertain. Where that absorption is strong, the index is uncertain too, even at long wavelengths. In a magnet one shift for all transitions is crude, and those within an ion's own shell, which colour many such crystals, are missing. Local fields would lower the index and the absorption most for light polarised perpendicular to its chains. If p, d or f levels of I form a band edge, spin–orbit coupling mixes them, which can brighten a weak or forbidden transition, though not one that parity forbids, and can shrink the spread between polarisations. r²SCAN+rVV10 misplaces the f levels of Ce, so the transitions from or to them are unreliable.", "A weaker band lies below the main absorption, and the onset at 1 per μm may be either's.", "The remaining notes are on the crystal's structure and ground state.", "The magnetic order is undecided, since the lowest states are too close to rank with confidence.", "Beside the open 4f shell of trivalent Ce, the gap in r²SCAN+rVV10 usually opens at the 4f levels, and one of this size was typically a third of HSE06's in our tests."]}, "run_times": {"this_property": ["HSE06 single point with band energies (12 atoms, 18 k-points, bands at 7 k-points, spin-polarised): 8.2 min on 16 vCPUs (Intel Xeon).", "r²SCAN+rVV10 single point with independent-particle optics, with its SCF unconverged, 2 runs (12 atoms, 96 k-points, 99 empty bands, spin-polarised): 7.9 to 14 min each on 16 vCPUs (Intel Xeon).", "r²SCAN+rVV10 single point with independent-particle optics (12 atoms, 96 k-points, 99 empty bands, k·p interpolation between the k-points, spin-polarised): 15 min on 32 vCPUs (AMD EPYC).", "r²SCAN+rVV10 single point with independent-particle optics (12 atoms, 96 k-points, 1 k-point for the optics, 45 empty bands, spin-polarised): 3.2 min on 16 vCPUs (Intel Xeon).", "Together these used 17 vCPU-hours."]}}